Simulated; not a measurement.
{"material": "amorphous SiO₂/largely crystalline HfO₂ with an oxide layer of B, at 10.9×10¹⁴ cations/cm²", "family": "thinner and thicker dipole layers between amorphous silica and largely crystalline hafnia", "design": {"dopant": "B", "codopant": null, "share": 50, "cations": 12}, "added_cations_1e14_per_cm2": {"B": 10.88}, "method": "Learned potentials made this structure. NEP89 quenched the two films, and PET-MAD relaxed them, and then, with every mass set to 25 u, melted the middle of the stack at 5000 K, held it at 3200 K for 4.5 ps, cooled it to 1400 K in 9 ps and then to 100 K, and relaxed it. r²SCAN at 500 eV (PAW, Γ point, dipole correction) then relaxed it for up to 12 steps, towards 0.12 eV/Å. Atoms tagged 0 stayed where the potentials put them, and those tagged 2 moved as one body. The undoped stacks' and crystalline oxides' values were calculated beforehand in the DFT code, with the same PAW files. A threshold shift is the vacuum step of a blank, which is the same stack with a layer of HfO₂, less this stack's. The blank's layer has as many cations as this one. What HSE06 adds to the blank is taken from a blank with eight. No cell was tested for whether bonds still join the silica to the hafnia.", "check_against_measurements": "At this dose the method failed its check. With La, Al and Y, mean shifts from the blank were 0.37 V off, where predicting no shift gives 0.29, though the three came out in the measured order. From the stack with no layer, which wasn't the check's zero, they were 0.20 V off. The measured values were interpolated or scaled from other doses, and the other elements and quantities are unchecked at this one. No measured shift was compared for B.", "limits": "There is no silicon channel, gate metal or fixed charge, and the layer was put at the interface by hand. The potentials have no explicit long-range electrostatics. PET-MAD's energies favour large dipoles more than r²SCAN's do, so it probably exaggerates differences between layers. The slab's free faces can set its gap. The melt's height is fixed by an assumed volume for each oxide, which the added thickness mostly repeats.", "note": "This is one small glass. Its step scatters from glass to glass by 0.6 to 1.2 V, depending on the layer, so only the mean of many is a prediction. A state's shares are as the DFT code divides it among the atoms, and another division would give other shares.", "zero_of_the_shifts": "The blank only adds HfO₂ to HfO₂, which should shift nothing, yet its vacuum step lies 0.41 ± 0.05 V from that of the stack with no layer, for an unknown cause. So the zero of these shifts is unsure by about that much, and those from the blank were mostly more negative than the measured ones. This layer's mean shift is negative from the blank and positive from the stack with no layer, so the calculation doesn't show which way it moves a threshold.", "threshold_shift_of_all_cells_V": {"mean": -0.184, "standard_error": 0.105, "cells": 127, "mean_from_the_stack_with_no_layer": 0.22}, "r2SCAN": {"vacuum_step_hafnia_less_silica_eV": -4.16, "slab_gap_eV": 1.165, "highest_filled_state_shares": {"O": 0.94, "Si": 0.04, "Hf": 0.0, "B": 0.02}, "lowest_empty_state_shares": {"O": 0.42, "Si": 0.0, "Hf": 0.57, "B": 0.01}, "threshold_shift_V": 2.417, "largest_force_left_eV_per_angstrom": 0.099, "dopants": {"B": {"effective_coordination_number": 2.93, "oxygen_bond_angstrom": 1.365, "share_of_its_oxygens_on_Si": 0.11, "share_of_its_oxygens_on_Hf": 0.68}}, "Si_O_Si_bridges": 47, "oxygens_on_one_Si": 3, "O_O_bonds": 0}, "structure_from_the_learned_potentials": {"cell_angstrom": [10.5, 10.5, 30.0], "elements": "O O O O Si O O Si Si Si O O Si O O O O Si Si O O O O O Si Si O Si O O O O O Si Si Si O Si Si Si Si O O O O O O Si O O O O O O O O O O Si Si Si O O Si O O Si O O O Si O O O O O Hf O O Hf O O O O Hf O O O O O O O Hf O Hf O Hf O O Hf O O Hf Hf Hf Hf O Hf Hf O O Hf O O Hf O O O O O O Hf Hf O Hf O O O O O Hf Hf Hf O O Hf O Hf O O Hf O O O B B O O O B O O B O B B O O B O B O O B B O B B O O O O O O", "tags": "101101000001100010010001011001010111111110001101100101011110111010010001211112222122122111112211122211121112211212122121211121121212222212211222111111111111111111111111111111", "positions_angstrom": [[2.223, 6.674, 10.55], [8.428, 9.501, 7.545], [1.162, 2.399, 9.795], [1.096, 5.995, 12.804], [6.46, 1.243, 6.068], [9.035, 4.93, 12.602], [7.334, 5.438, 5.785], [0.918, 10.482, 6.583], [5.293, 10.36, 8.313], [8.407, 6.592, 6.244], [3.147, 2.494, 6.152], [0.196, 9.475, 12.298], [7.17, 8.387, 11.398], [2.041, 4.934, 6.122], [6.105, 4.55, 8.035], [6.341, 0.931, 7.661], [5.035, 10.342, 9.885], [0.314, 2.493, 8.395], [7.405, 8.448, 8.24], [1.811, 9.657, 10.265], [0.814, 1.424, 7.305], [8.409, 8.034, 5.413], [5.873, 8.886, 7.852], [4.869, 5.094, 10.37], [0.693, 5.272, 6.989], [5.009, 10.474, 11.514], [5.528, 1.496, 11.88], [3.574, 0.929, 6.197], [9.287, 2.164, 8.788], [5.304, 2.659, 9.599], [3.861, 0.274, 7.672], [3.579, 10.207, 12.099], [2.281, 0.068, 5.685], [0.524, 9.334, 9.366], [2.391, 6.83, 12.17], [0.084, 4.949, 12.056], [6.244, 4.964, 12.782], [0.829, 6.51, 9.747], [9.002, 1.151, 10.01], [7.62, 4.13, 12.546], [1.908, 9.845, 11.913], [7.872, 6.982, 7.736], [10.147, 10.115, 5.634], [5.003, 0.852, 5.398], [6.21, 9.518, 12.042], [10.462, 7.86, 9.709], [0.218, 3.897, 7.654], [6.391, 2.176, 10.697], [1.585, 1.002, 12.119], [9.927, 5.966, 6.218], [1.153, 6.205, 8.217], [6.259, 7.053, 11.423], [7.592, 0.254, 5.408], [2.275, 8.343, 12.631], [3.555, 4.084, 8.162], [7.415, 1.026, 10.17], [3.876, 6.21, 12.504], [7.347, 3.415, 11.12], [0.735, 2.123, 11.386], [6.264, 4.364, 6.403], [5.279, 5.833, 11.773], [9.783, 10.304, 9.673], [10.464, 5.35, 10.48], [4.898, 4.13, 9.076], [9.643, 1.752, 11.368], [6.743, 2.852, 5.954], [3.355, 4.049, 6.536], [0.814, 3.517, 12.206], [0.94, 9.397, 7.787], [4.732, 4.597, 5.848], [8.635, 9.6, 5.936], [7.526, 8.574, 9.832], [4.527, 9.451, 22.786], [0.196, 0.094, 18.911], [7.575, 10.326, 18.34], [0.91, 5.917, 16.53], [9.319, 1.611, 19.259], [7.296, 0.704, 24.546], [1.998, 9.449, 22.58], [0.756, 2.451, 24.168], [7.296, 7.707, 24.558], [6.124, 4.315, 20.785], [7.295, 4.2, 24.552], [4.852, 4.205, 24.594], [4.761, 4.292, 17.985], [4.852, 7.699, 24.597], [4.531, 2.453, 22.781], [8.746, 7.958, 20.964], [1.079, 2.979, 16.458], [9.404, 1.519, 17.183], [3.175, 4.18, 21.003], [5.191, 2.495, 16.929], [6.001, 2.452, 24.175], [9.774, 9.45, 22.789], [5.551, 6.38, 20.813], [1.545, 7.901, 15.456], [6.434, 2.267, 20.685], [4.854, 0.704, 24.597], [7.247, 5.96, 22.597], [5.999, 9.451, 24.178], [4.328, 4.381, 16.044], [3.508, 7.488, 20.966], [3.907, 9.475, 20.248], [0.75, 5.952, 24.171], [2.637, 2.414, 19.935], [9.358, 6.844, 19.364], [7.453, 5.978, 19.988], [3.413, 7.701, 23.066], [5.995, 5.952, 24.178], [0.49, 2.723, 19.281], [2.122, 9.233, 19.427], [8.66, 7.703, 23.079], [3.27, 0.768, 20.939], [7.245, 9.453, 22.593], [5.775, 0.925, 18.016], [4.53, 5.953, 22.778], [10.108, 4.205, 24.599], [8.64, 3.656, 16.553], [2.049, 7.705, 24.544], [8.425, 0.725, 20.874], [9.776, 5.955, 22.785], [2.475, 5.815, 20.193], [7.461, 9.389, 20.327], [2.711, 1.411, 18.252], [3.416, 4.203, 23.063], [0.101, 8.246, 18.776], [4.745, 2.616, 19.395], [2.002, 2.454, 22.58], [8.463, 3.902, 20.823], [2.049, 4.198, 24.537], [0.675, 4.424, 17.706], [3.418, 0.702, 23.063], [8.664, 4.204, 23.078], [10.109, 0.703, 24.597], [9.778, 2.455, 22.785], [0.754, 9.449, 24.17], [1.623, 10.203, 16.023], [8.666, 0.703, 23.075], [2.049, 0.699, 24.534], [4.455, 5.939, 19.231], [1.108, 1.177, 17.168], [2.0, 5.958, 22.584], [10.107, 7.7, 24.602], [7.251, 2.457, 22.591], [8.006, 9.178, 17.629], [8.056, 4.574, 17.433], [2.591, 4.345, 18.56], [8.381, 9.279, 16.36], [9.394, 9.19, 14.265], [0.569, 7.077, 15.912], [7.787, 2.971, 13.694], [7.539, 1.745, 15.686], [6.964, 2.506, 14.639], [7.361, 2.257, 18.926], [4.416, 9.574, 16.937], [9.608, 9.007, 12.882], [5.644, 2.863, 14.635], [7.936, 8.117, 18.487], [8.531, 2.29, 16.428], [9.739, 7.416, 15.866], [0.827, 9.332, 19.079], [0.598, 5.737, 19.64], [9.095, 5.231, 18.082], [2.218, 8.974, 15.918], [4.998, 3.235, 15.756], [5.806, 0.371, 20.259], [9.188, 8.608, 15.435], [7.449, 4.72, 20.498], [8.556, 8.363, 12.225], [5.808, 8.306, 20.492], [3.496, 8.766, 16.381], [4.577, 9.661, 18.353], [5.3, 10.395, 16.35], [6.735, 4.726, 17.656]]}, "structure_after_r2SCAN": {"cell_angstrom": [10.5, 10.5, 30.0], "elements": "O O O O Si O O Si Si Si O O Si O O O O Si Si O O O O O Si Si O Si O O O O O Si Si Si O Si Si Si Si O O O O O O Si O O O O O O O O O O Si Si Si O O Si O O Si O O O Si O O O O O Hf O O Hf O O O O Hf O O O O O O O Hf O Hf O Hf O O Hf O O Hf Hf Hf Hf O Hf Hf O O Hf O O Hf O O O O O O Hf Hf O Hf O O O O O Hf Hf Hf O O Hf O Hf O O Hf O O O B B O O O B O O B O B B O O B O B O O B B O B B O O O O O O", "tags": "101101000001100010010001011001010111111110001101100101011110111010010001211112222122122111112211122211121112211212122121211121121212222212211222111111111111111111111111111111", "positions_angstrom": [[2.17, 6.672, 10.585], [8.428, 9.501, 7.545], [1.159, 2.403, 9.805], [1.058, 5.985, 12.843], [6.46, 1.243, 6.068], [9.028, 4.839, 12.688], [7.334, 5.438, 5.785], [0.918, 10.482, 6.583], [5.293, 10.36, 8.313], [8.407, 6.592, 6.244], [3.147, 2.494, 6.152], [0.179, 9.463, 12.28], [7.14, 8.387, 11.368], [2.041, 4.934, 6.122], [6.105, 4.55, 8.035], [6.341, 0.931, 7.661], [5.041, 10.346, 9.894], [0.314, 2.493, 8.395], [7.405, 8.448, 8.24], [1.81, 9.63, 10.272], [0.814, 1.424, 7.305], [8.409, 8.034, 5.413], [5.873, 8.886, 7.852], [4.84, 5.084, 10.383], [0.693, 5.272, 6.989], [5.001, 10.46, 11.514], [5.528, 1.478, 11.899], [3.574, 0.929, 6.197], [9.287, 2.164, 8.788], [5.3, 2.664, 9.622], [3.861, 0.274, 7.672], [3.579, 10.181, 12.117], [2.281, 0.068, 5.685], [0.52, 9.327, 9.354], [2.346, 6.831, 12.195], [0.067, 4.924, 12.077], [6.231, 5.046, 12.792], [0.794, 6.501, 9.743], [9.006, 1.152, 10.004], [7.564, 4.15, 12.57], [1.904, 9.835, 11.906], [7.872, 6.982, 7.736], [10.147, 10.115, 5.634], [5.003, 0.852, 5.398], [6.213, 9.516, 12.061], [10.443, 7.858, 9.709], [0.218, 3.897, 7.654], [6.381, 2.154, 10.701], [1.571, 0.99, 12.142], [9.927, 5.966, 6.218], [1.153, 6.205, 8.217], [6.2, 7.078, 11.376], [7.592, 0.254, 5.408], [2.233, 8.341, 12.692], [3.555, 4.084, 8.162], [7.421, 1.024, 10.187], [3.843, 6.224, 12.522], [7.32, 3.39, 11.184], [0.735, 2.114, 11.381], [6.264, 4.364, 6.403], [5.234, 5.862, 11.754], [9.795, 10.307, 9.692], [10.423, 5.356, 10.516], [4.898, 4.13, 9.076], [9.64, 1.753, 11.374], [6.743, 2.852, 5.954], [3.355, 4.049, 6.536], [0.82, 3.504, 12.222], [0.94, 9.397, 7.787], [4.732, 4.597, 5.848], [8.635, 9.6, 5.936], [7.526, 8.601, 9.828], [3.913, 9.503, 22.457], [-0.256, 0.042, 18.482], [7.239, 10.41, 18.099], [0.306, 5.84, 16.241], [8.821, 1.474, 18.914], [6.682, 0.757, 24.217], [1.384, 9.501, 22.251], [0.142, 2.503, 23.839], [6.682, 7.759, 24.229], [5.488, 4.404, 20.494], [6.682, 4.252, 24.223], [4.239, 4.257, 24.266], [4.101, 4.312, 17.601], [4.239, 7.751, 24.268], [3.918, 2.505, 22.452], [8.14, 8.004, 20.669], [0.579, 2.97, 16.159], [8.963, 1.455, 16.801], [2.577, 4.267, 20.675], [4.323, 2.418, 16.507], [5.387, 2.504, 23.846], [9.161, 9.503, 22.46], [4.856, 6.439, 20.43], [1.328, 7.75, 15.445], [5.871, 2.359, 20.301], [4.24, 0.756, 24.268], [6.633, 6.012, 22.268], [5.386, 9.503, 23.849], [3.745, 4.44, 15.667], [2.916, 7.529, 20.616], [3.402, 9.583, 19.781], [0.137, 6.004, 23.842], [2.034, 2.468, 19.593], [8.758, 6.869, 19.09], [6.784, 6.077, 19.648], [2.799, 7.754, 22.737], [5.382, 6.004, 23.849], [-0.12, 2.708, 19.042], [1.678, 9.179, 18.916], [8.046, 7.755, 22.75], [2.695, 0.792, 20.589], [6.632, 9.505, 22.264], [5.443, 1.07, 17.483], [3.916, 6.006, 22.449], [9.494, 4.257, 24.27], [8.314, 3.654, 16.488], [1.435, 7.757, 24.215], [7.932, 0.731, 20.576], [9.162, 6.007, 22.456], [1.84, 5.855, 19.806], [6.872, 9.439, 20.01], [2.086, 1.44, 17.971], [2.802, 4.255, 22.734], [-0.413, 8.198, 18.52], [4.211, 2.699, 19.028], [1.389, 2.506, 22.251], [7.83, 4.057, 20.552], [1.436, 4.251, 24.208], [-0.018, 4.367, 17.369], [2.804, 0.754, 22.734], [8.05, 4.256, 22.749], [9.495, 0.755, 24.268], [9.165, 2.507, 22.456], [0.141, 9.501, 23.841], [1.329, 10.129, 15.703], [8.052, 0.755, 22.746], [1.435, 0.752, 24.205], [3.826, 5.982, 18.822], [0.639, 1.125, 16.723], [1.386, 6.01, 22.255], [9.493, 7.752, 24.273], [6.638, 2.51, 22.262], [7.618, 9.245, 17.367], [7.473, 4.614, 17.153], [1.968, 4.333, 18.246], [8.113, 9.374, 16.157], [9.161, 9.487, 14.098], [0.179, 7.07, 15.661], [7.504, 3.033, 13.819], [6.841, 1.926, 15.764], [6.461, 2.624, 14.538], [6.91, 2.307, 18.607], [4.197, 9.608, 16.493], [9.529, 9.082, 12.773], [5.164, 2.955, 14.343], [7.382, 8.179, 18.186], [8.067, 2.322, 16.259], [9.412, 7.535, 15.486], [0.355, 9.286, 18.664], [-0.049, 5.678, 19.348], [8.408, 5.443, 17.716], [1.967, 8.923, 15.618], [4.35, 3.261, 15.374], [5.294, 0.448, 19.934], [8.913, 8.778, 15.179], [6.801, 4.85, 20.222], [8.543, 8.305, 12.18], [5.201, 8.363, 20.077], [3.32, 8.828, 15.869], [4.108, 9.929, 17.899], [5.263, 10.259, 15.99], [6.142, 4.597, 17.28]]}, "run_times": ["melt and quench of 2 cells with the learned potential PET-MAD, 64 runs (174 atoms): 2,327 to 4,877 s each on 4 vCPUs (AMD EPYC, Intel Xeon).", "r²SCAN relaxation, 128 runs (174 atoms): 106 to 581 s each on 16 vCPUs (AMD EPYC, Intel Xeon).", "HSE06 single point, 4 runs (174 atoms): 406 to 969 s each on 16 vCPUs (AMD EPYC, Intel Xeon)."]}